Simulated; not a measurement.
{"formula": "FrCmO2", "space_group": "P6_3/mmc", "property": "refractive index and optical absorption", "method": {"name": "r²SCAN by independent particles, moved to HSE06's gap, without excitons, local fields, phonons or spin–orbit coupling", "program": "dft", "known_error": "We have no test on magnets, and in our tests on 54 other crystals with direct gaps over 1.2 eV, it missed the refractive index measured below the gap by 3% on average."}, "notes": ["In a magnet one shift for all transitions is crude, and those within an ion's own shell, which colour many such crystals, are missing. If p, d or f levels of Cm form a band edge, spin–orbit coupling mixes them, which can brighten a weak or forbidden transition, though not one that parity forbids, and can shrink the spread between polarisations. r²SCAN misplaces the f levels of Cm, so the transitions from or to them are unreliable.", "Spin–orbit coupling, which is left out, narrows the band gap by an estimated 0.44 eV, and may move the onsets by as much. A solar cell's efficiency could be far from this one.", "The onsets share the error of HSE06's gap. We have no test on such magnets, and in our tests on four magnetic dioxides of actinides HSE06 missed the measured gap by 0.3 eV on average.", "The remaining notes are on the crystal's structure and ground state.", "Nearly all the compounds of Cm and Fr from which the hull is built are copies of like elements' compounds, so a missing competing phase is likelier than usual.", "A non-collinear magnetic order, of which none was calculated, may be lower.", "The gap in r²SCAN is typically 20 to 30% too narrow, by our tests.", "With spin–orbit coupling a gap in r²SCAN is usually too narrow, so it needn't be nearer the real one than the gap without.", "r²SCAN can choose the wrong magnetic order, or give one to a crystal that really has none."], "caution": "Some of these results are doubtful; see the notes after them.", "structure": {"cell": {"a": 3.682, "c": 13.994}, "sites": [["Fr", "2c", "1/3", "2/3", 0.25], ["Cm", "2a", 0, 0, 0], ["O", "4f", "1/3", "2/3", 0.5823]], "relaxed_in": "r²SCAN", "starting_structure": "a guess, made by putting other elements into another crystal's structure, with its cell estimated from like compounds, by learned potentials and a fit to DFT's volumes"}, "values": {"refractive_index_at_long_wavelengths": 2.06, "electronic_permittivity": 4.26, "refractive_index_at_589_nm": 2.12, "refractive_index_at_589_nm_by_polarisation": {"across c": 2.15, "along c": 2.06}, "birefringence_at_long_wavelengths": 0.087, "birefringence_at_589_nm": 0.093, "abbe_number": 24, "onset_of_direct_absorption_at_1_per_μm_eV": 3.44, "onset_above_band_gap_eV": 0.12, "onset_of_direct_absorption_at_10_per_μm_eV": 4.41, "direct_absorption_at_589_nm_per_μm": 0, "efficiency_of_an_ideal_solar_cell_0.5_μm_thick_by_direct_absorption_percent": 1.6}, "ground_state": {"method": "r²SCAN", "program": "dft", "energy_above_hull_meV_per_atom": 0, "magnetic_order": "antiferromagnetic"}, "notes_on_the_results": {"notes": ["Every transition is moved up by 1.05 eV, which makes the least direct gap 3.32 eV, as in HSE06. That is also its band gap.", "The transition across r²SCAN's least direct gap is weak: its Kane energy 2|p|²/m is 0.38 eV, as a mean over polarisations (0.26 across c and 0.61 along c). That is summed over the 3 transitions within about 0.03 eV of the lowest. The first transition at that point whose mean Kane energy is 1 eV or more lies 2.41 eV higher.", "Some polarisation reaches 1 per μm at 3.38 eV, and at 3.72 eV all of them do, a spread of 0.34 eV. By axis, it is first reached at 3.48 eV across c and 3.38 eV along c.", "Up to 10 eV, the mean ε₂, smoothed by 0.1 eV, has peaks of 2.8 at 5.7 eV and 3.7 at 7.9 eV.", "The order of its spins splits polarisations that the given structure makes alike, so the spread of the onsets is unsure, and the birefringence may owe something to that order."]}, "run_times": {"this_property": ["HSE06 single point with band energies (16 atoms, 24 k-points, bands at 5 k-points, spin-polarised): 11 min on 32 vCPUs (Intel Xeon).", "r²SCAN single point with independent-particle optics, 2 runs (16 atoms, 150 k-points, spin-polarised): 30 s (1 k-point for the optics, 75 empty bands) and 26 min (111 empty bands, k·p interpolation between the k-points) on 16 vCPUs (Intel Xeon).", "Together these used 13 vCPU-hours."]}}